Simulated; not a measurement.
{"material": "amorphous SiO₂/largely crystalline HfO₂ with an oxide layer of 75% Ce and 25% Nb", "family": "dipole layers between amorphous silica and largely crystalline hafnia", "design": {"dopant": "Nb", "codopant": "Ce", "share": 75}, "added_cations_1e14_per_cm2": {"Ce": 5.44, "Nb": 1.81}, "method": "Learned potentials made this structure. NEP89 quenched the two films, and PET-MAD relaxed them, and then, with every mass set to 25 u, melted the middle of the stack at 5000 K, held it at 3200 K for 4.5 ps, cooled it to 1400 K in 9 ps and then to 100 K, and relaxed it. r²SCAN at 500 eV (PAW, Γ point, dipole correction) then relaxed it for up to 12 steps, towards 0.12 eV/Å. Atoms tagged 0 stayed where the potentials put them, and those tagged 2 moved as one body. The undoped stacks' and crystalline oxides' values were calculated beforehand in the DFT code, with the same PAW files. A threshold shift is the vacuum step of a blank, which is the same stack with a layer of HfO₂, less this stack's.", "check_against_measurements": "This method missed its check: for six elements, differences between mean shifts were 0.32 V off, where 0.25 was allowed and predicting no change gives 0.44. That supports a large change's direction, and not its size. The other quantities are unchecked. No measured shift was compared for Ce. No measured shift was compared for Nb.", "limits": "There is no silicon channel, gate metal or fixed charge, and the layer was put at the interface by hand. The potentials have no explicit long-range electrostatics. PET-MAD's energies favour large dipoles more than r²SCAN's do, so it probably exaggerates differences between layers. The slab's free faces can set its gap. The melt's height is fixed by an assumed volume for each oxide, which the added thickness mostly repeats.", "note": "This is one small glass. Its step scatters from glass to glass by 0.6 to 1.2 V, depending on the layer, so only the mean of many is a prediction. A state's shares are as the DFT code divides it among the atoms, and another division would give other shares.", "zero_of_the_shifts": "The blank only adds HfO₂ to HfO₂, which should shift nothing, yet its vacuum step lies 0.26 ± 0.05 V from that of the stack with no layer, for an unknown cause. So the zero of these shifts is unsure by about that much, and those from the blank were mostly more negative than the measured ones.", "threshold_shift_of_all_cells_V": {"mean": -0.548, "standard_error": 0.058, "cells": 121, "mean_from_the_stack_with_no_layer": -0.285}, "r2SCAN": {"vacuum_step_hafnia_less_silica_eV": -1.347, "slab_gap_eV": 1.622, "highest_filled_state_shares": {"Si": 0.0, "O": 0.95, "Hf": 0.05, "Ce": 0.0, "Nb": 0.0}, "lowest_empty_state_shares": {"Si": 0.0, "O": 0.04, "Hf": 0.0, "Ce": 0.96, "Nb": 0.0}, "threshold_shift_V": 0.186, "largest_force_left_eV_per_angstrom": 0.086, "dopants": {"Ce": {"effective_coordination_number": 5.07, "oxygen_bond_angstrom": 2.228, "share_of_its_oxygens_on_Si": 0.4, "share_of_its_oxygens_on_Hf": 0.4}, "Nb": {"effective_coordination_number": 4.46, "oxygen_bond_angstrom": 1.912, "share_of_its_oxygens_on_Si": 0.11, "share_of_its_oxygens_on_Hf": 0.56}}, "Si_O_Si_bridges": 42, "oxygens_on_one_Si": 12, "O_O_bonds": 0}, "structure_from_the_learned_potentials": {"cell_angstrom": [10.5, 10.5, 30.0], "elements": "Si Si O O Si O Si O Si Si O O O O O O Si O O Si O O Si O O O O O Si O O O O Si O O Si Si O O Si O Si Si O O Si Si O O O O O O Si O O O O O O O Si O O Si O Si Si O O Si O O O O O O Hf O Hf O O O Hf O O O O O O O Hf O O Hf O O O Hf O Hf Hf Hf Hf O Hf O Hf Hf O Hf O O O O O Hf O O Hf Hf O O Hf Hf O O O O O O O O O Hf Hf O O O Hf O Hf Hf O Ce O O O O Ce O Nb O O O O Ce O Ce O O O Ce Ce O O Nb O", "tags": "0101000011100001110111100100111111100110000111000101011000111001111011102221111221112111112212221111212212212112212121122121211112111222112111121111111111111111111111111", "positions_angstrom": [[4.026, 0.804, 6.136], [7.98, 6.575, 11.681], [7.85, 9.579, 5.29], [7.857, 3.946, 8.867], [6.425, 9.243, 6.047], [7.815, 1.216, 8.503], [9.622, 6.257, 5.965], [5.628, 2.714, 8.783], [4.29, 8.072, 10.979], [2.883, 2.514, 10.767], [9.998, 4.181, 12.424], [0.784, 2.546, 5.445], [5.471, 4.987, 5.496], [0.204, 5.222, 5.264], [9.85, 6.064, 7.583], [7.547, 8.137, 11.993], [7.181, 2.488, 9.25], [1.83, 9.578, 9.066], [6.724, 6.075, 7.557], [7.147, 5.433, 8.994], [0.146, 4.427, 9.815], [3.639, 3.828, 10.217], [0.15, 3.483, 11.15], [9.876, 7.841, 5.618], [8.093, 5.905, 5.455], [5.684, 8.453, 10.238], [2.8, 4.302, 5.384], [1.184, 4.244, 7.457], [6.863, 9.232, 11.02], [7.268, 2.106, 10.815], [1.25, 6.672, 8.888], [2.2, 1.764, 9.506], [6.1, 10.412, 11.865], [4.733, 4.045, 9.065], [5.695, 5.179, 9.693], [3.598, 0.368, 7.669], [8.024, 10.09, 8.413], [1.747, 8.04, 9.645], [7.089, 5.473, 12.454], [4.524, 2.376, 5.979], [1.084, 0.961, 5.748], [5.212, 10.276, 5.663], [9.383, 9.387, 5.859], [4.584, 9.835, 14.958], [6.118, 4.632, 14.821], [3.957, 1.561, 11.476], [1.238, 4.073, 5.845], [2.177, 0.593, 8.458], [4.113, 4.438, 7.636], [4.33, 0.445, 13.773], [6.049, 7.687, 5.649], [3.282, 7.57, 9.863], [2.629, 0.649, 5.267], [8.024, 9.606, 9.943], [8.499, 1.653, 11.82], [6.734, 9.429, 7.649], [9.28, 9.691, 7.464], [1.032, 0.646, 7.335], [9.799, 2.117, 10.933], [8.783, 0.14, 12.364], [0.894, 8.218, 11.02], [10.432, 10.447, 5.166], [4.257, 4.004, 6.079], [9.026, 5.243, 18.852], [7.988, 6.34, 10.049], [2.643, 7.579, 15.151], [6.157, 9.481, 14.917], [0.467, 5.274, 8.477], [4.51, 0.229, 12.198], [1.135, 7.918, 14.612], [3.696, 9.446, 11.642], [6.55, 6.152, 5.962], [5.441, 10.0, 24.022], [7.907, 8.58, 22.679], [2.891, 10.123, 24.135], [7.604, 6.437, 20.652], [8.596, 6.643, 16.69], [0.226, 1.404, 22.17], [2.24, 6.918, 18.553], [10.414, 10.151, 24.178], [9.743, 1.577, 23.825], [6.444, 1.729, 15.565], [8.556, 9.861, 16.697], [5.437, 6.892, 19.405], [9.51, 4.914, 23.692], [0.64, 3.415, 17.586], [1.642, 3.048, 11.616], [9.277, 2.646, 20.41], [6.673, 10.39, 20.451], [0.142, 8.435, 22.143], [3.002, 6.781, 24.063], [7.931, 4.729, 22.508], [2.793, 10.011, 17.849], [0.506, 3.24, 23.972], [8.376, 6.606, 24.153], [6.662, 10.185, 22.452], [9.337, 10.335, 20.21], [6.669, 8.799, 18.384], [5.264, 5.368, 21.95], [5.695, 1.692, 19.943], [5.47, 1.524, 22.216], [5.192, 4.968, 19.833], [4.146, 8.463, 23.573], [1.836, 3.236, 22.446], [0.254, 1.423, 19.914], [2.659, 8.49, 22.159], [1.547, 10.186, 22.529], [3.339, 3.782, 13.65], [4.198, 1.277, 23.826], [5.215, 8.891, 19.775], [3.383, 8.489, 19.134], [9.568, 8.256, 23.73], [0.316, 6.666, 24.034], [5.363, 8.537, 21.838], [2.736, 5.028, 22.218], [9.801, 1.149, 18.119], [5.723, 1.967, 24.834], [2.505, 3.347, 18.518], [1.225, 6.953, 20.349], [8.593, 3.186, 24.534], [6.872, 6.555, 22.635], [9.85, 4.912, 17.029], [7.982, 1.096, 23.104], [3.771, 8.511, 14.453], [4.265, 5.164, 23.727], [8.589, 4.401, 20.564], [9.596, 1.475, 15.261], [4.498, 3.065, 19.051], [9.06, 8.184, 18.794], [3.422, 3.241, 23.896], [6.404, 4.995, 18.151], [10.43, 4.959, 21.95], [1.698, 2.28, 15.311], [5.494, 6.993, 24.01], [2.676, 1.372, 22.304], [1.629, 6.69, 22.465], [8.088, 10.371, 18.586], [0.755, 6.329, 17.352], [5.954, 4.519, 24.514], [1.145, 10.258, 16.341], [7.491, 6.834, 18.557], [4.515, 6.936, 12.092], [0.038, 8.661, 20.045], [6.783, 3.034, 23.594], [3.302, 3.934, 16.658], [6.187, 3.315, 16.686], [2.82, 7.87, 16.745], [3.035, 6.037, 14.799], [9.404, 6.613, 12.445], [1.365, 10.229, 20.502], [10.095, 8.289, 16.479], [0.35, 4.714, 15.119], [0.417, 1.452, 16.497], [1.967, 1.346, 18.291], [3.193, 5.238, 19.168], [1.035, 8.798, 18.333], [4.047, 10.368, 16.376], [7.824, 0.247, 14.673], [4.377, 0.251, 19.248], [4.871, 5.336, 13.364], [1.618, 3.025, 20.367], [8.356, 3.875, 16.112], [6.633, 3.541, 20.523], [10.25, 8.593, 12.73], [8.616, 4.393, 13.962], [9.172, 8.862, 14.444], [8.077, 2.424, 13.198], [2.223, 4.074, 15.094], [6.924, 1.549, 18.403]]}, "structure_after_r2SCAN": {"cell_angstrom": [10.5, 10.5, 30.0], "elements": "Si Si O O Si O Si O Si Si O O O O O O Si O O Si O O Si O O O O O Si O O O O Si O O Si Si O O Si O Si Si O O Si Si O O O O O O Si O O O O O O O Si O O Si O Si Si O O Si O O O O O O Hf O Hf O O O Hf O O O O O O O Hf O O Hf O O O Hf O Hf Hf Hf Hf O Hf O Hf Hf O Hf O O O O O Hf O O Hf Hf O O Hf Hf O O O O O O O O O Hf Hf O O O Hf O Hf Hf O Ce O O O O Ce O Nb O O O O Ce O Ce O O O Ce Ce O O Nb O", "tags": "0101000011100001110111100100111111100110000111000101011000111001111011102221111221112111112212221111212212212112212121122121211112111222112111121111111111111111111111111", "positions_angstrom": [[4.026, 0.804, 6.136], [7.991, 6.611, 11.725], [7.85, 9.579, 5.29], [7.862, 3.96, 8.865], [6.425, 9.243, 6.047], [7.815, 1.216, 8.503], [9.622, 6.257, 5.965], [5.628, 2.714, 8.783], [4.248, 8.191, 11.072], [2.903, 2.547, 10.747], [10.106, 4.255, 12.474], [0.784, 2.546, 5.445], [5.471, 4.987, 5.496], [0.204, 5.222, 5.264], [9.85, 6.064, 7.583], [7.517, 8.17, 11.999], [7.186, 2.5, 9.24], [1.84, 9.572, 9.06], [6.724, 6.075, 7.557], [7.15, 5.448, 9.008], [0.173, 4.456, 9.837], [3.586, 3.868, 10.146], [0.206, 3.533, 11.181], [9.876, 7.841, 5.618], [8.093, 5.905, 5.455], [5.612, 8.52, 10.243], [2.8, 4.302, 5.384], [1.184, 4.244, 7.457], [6.836, 9.251, 11.004], [7.289, 2.135, 10.812], [1.249, 6.682, 8.888], [2.2, 1.741, 9.532], [6.136, 10.465, 11.846], [4.741, 4.055, 9.057], [5.699, 5.184, 9.7], [3.598, 0.368, 7.669], [8.024, 10.09, 8.413], [1.681, 8.056, 9.676], [7.122, 5.513, 12.531], [4.524, 2.376, 5.979], [1.084, 0.961, 5.748], [5.212, 10.276, 5.663], [9.383, 9.387, 5.859], [4.719, 10.136, 15.027], [6.246, 4.87, 14.998], [4.043, 1.673, 11.452], [1.238, 4.073, 5.845], [2.177, 0.593, 8.458], [4.113, 4.438, 7.636], [4.477, 0.679, 13.781], [6.049, 7.687, 5.649], [3.182, 7.592, 10.07], [2.629, 0.649, 5.267], [8.014, 9.597, 9.942], [8.52, 1.722, 11.819], [6.734, 9.429, 7.649], [9.28, 9.691, 7.464], [1.032, 0.646, 7.335], [9.82, 2.199, 10.954], [8.834, 0.231, 12.4], [0.733, 8.29, 10.986], [10.432, 10.447, 5.166], [4.257, 4.004, 6.079], [9.183, 5.587, 18.957], [7.989, 6.339, 10.095], [2.753, 7.906, 15.235], [6.292, 9.781, 15.054], [0.467, 5.274, 8.477], [4.578, 0.357, 12.214], [1.258, 8.225, 14.65], [3.691, 9.59, 11.718], [6.55, 6.152, 5.962], [5.622, 10.361, 24.144], [8.088, 8.942, 22.801], [3.072, 10.484, 24.257], [7.828, 6.817, 20.784], [8.775, 7.022, 16.818], [0.409, 1.771, 22.291], [2.39, 7.285, 18.659], [10.595, 10.512, 24.3], [9.924, 1.938, 23.947], [6.681, 2.059, 15.643], [8.775, 10.263, 16.804], [5.639, 7.255, 19.578], [9.69, 5.275, 23.814], [0.806, 3.787, 17.659], [1.686, 3.058, 11.644], [9.473, 3.025, 20.554], [6.848, 10.753, 20.562], [0.321, 8.786, 22.265], [3.183, 7.142, 24.184], [8.112, 5.09, 22.63], [2.948, 10.372, 17.93], [0.687, 3.601, 24.093], [8.556, 6.967, 24.275], [6.843, 10.546, 22.574], [9.511, 10.704, 20.333], [6.84, 9.163, 18.494], [5.454, 5.71, 22.071], [5.853, 2.044, 20.07], [5.651, 1.886, 22.338], [5.344, 5.328, 19.947], [4.327, 8.824, 23.695], [2.017, 3.597, 22.568], [0.438, 1.79, 20.045], [2.839, 8.851, 22.281], [1.728, 10.548, 22.65], [3.37, 4.124, 13.741], [4.378, 1.638, 23.948], [5.385, 9.255, 19.882], [3.594, 8.827, 19.161], [9.749, 8.617, 23.852], [0.496, 7.027, 24.156], [5.524, 8.924, 21.954], [2.917, 5.389, 22.34], [9.949, 1.551, 18.257], [5.904, 2.328, 24.956], [2.667, 3.704, 18.616], [1.408, 7.32, 20.453], [8.774, 3.547, 24.656], [7.053, 6.916, 22.757], [9.992, 5.284, 17.131], [8.162, 1.457, 23.226], [3.92, 8.794, 14.547], [4.446, 5.525, 23.849], [8.765, 4.767, 20.689], [9.716, 1.959, 15.332], [4.657, 3.411, 19.165], [9.23, 8.561, 18.907], [3.603, 3.602, 24.018], [6.55, 5.367, 18.271], [10.621, 5.332, 22.077], [1.848, 2.593, 15.445], [5.675, 7.354, 24.131], [2.857, 1.733, 22.426], [1.81, 7.052, 22.586], [8.267, 10.723, 18.715], [0.927, 6.662, 17.442], [6.135, 4.88, 24.635], [1.238, 10.614, 16.451], [7.666, 7.198, 18.686], [4.579, 7.13, 12.231], [0.206, 9.022, 20.171], [6.964, 3.395, 23.716], [3.449, 4.257, 16.757], [6.367, 3.617, 16.849], [2.873, 8.273, 16.818], [3.148, 6.346, 14.972], [9.39, 6.69, 12.545], [1.538, 10.586, 20.627], [10.291, 8.652, 16.585], [0.425, 5.013, 15.188], [0.513, 1.816, 16.603], [2.119, 1.709, 18.387], [3.365, 5.607, 19.253], [1.2, 9.165, 18.466], [4.161, 10.728, 16.419], [7.98, 0.525, 14.778], [4.542, 0.614, 19.342], [4.995, 5.589, 13.554], [1.807, 3.385, 20.479], [8.486, 4.236, 16.259], [6.808, 3.906, 20.61], [10.235, 8.699, 12.789], [8.759, 4.437, 14.051], [9.28, 9.117, 14.56], [8.121, 2.53, 13.186], [2.312, 4.396, 15.225], [7.081, 1.903, 18.526]]}, "run_times": ["melt and quench of 2 cells with the learned potential PET-MAD, 64 runs (169 atoms): 2,095 to 5,695 s each on 4 vCPUs (AMD EPYC, Intel Xeon).", "r²SCAN relaxation, 127 runs (169 atoms): 546 to 6,864 s each on 16 vCPUs (AMD EPYC, Intel Xeon).", "HSE06 single point, 4 runs (169 atoms): 672 to 1,962 s each on 16 vCPUs (AMD EPYC, Intel Xeon).", "r²SCAN relaxation, with no result as it passed its time limit: 21,604 s on 16 vCPUs (Intel Xeon)."]}